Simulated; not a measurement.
{"formula": "Ba3PdAs", "space_group": "P2_1/c", "property": "orbital make-up of the electronic states", "method": {"name": "r²SCAN+rVV10, with Löwdin's projections of the states", "program": "our DFT code", "known_error": "In our tests on 61 crystals, our DFT code and VASP agreed within 0.05 eV on a centre and 1 point on a share nine times in ten, but another choice of orbitals often changes a share by 10 to 60% of itself, and typically moves a centre by 0.1 eV, or by 0.3 for an early metal's d and 0.7 for a metal's p."}, "notes": ["Our DFT code projects the states on free atoms' orbitals, made orthogonal by Löwdin's method, and our own script averages over energy, so counts and shares are approximate.", "A shell's centre is the mean energy of the middle 80% of its filled states, over all its element's atoms, and its marks are the means around their 10% and 90% points. Its count includes its share of the bonds, so a formally empty shell has one too.", "Energies are from the Fermi level, and states are counted down to −12 eV, or −17 for Ba 5p, As 4s and As 4p. A shell may have gaps between its marks, so its centre is a mean and needn't be a level. Weight in a distant band can pull a mark far out, and the centre too.", "Densities of states are of both spins, and are converged to about 5%, except beside narrow peaks and in dips. Those at the Fermi level are averaged over about 0.1 eV, so beside a steep edge they take in its tail.", "The rest of the states lies in shells that aren't named, such as most elements' outer s, or in no orbital, as between the atoms. Most metals' empty p shells aren't projected on, so their neighbours' counts and shares take in part of that weight.", "The empty d shell of Ba is projected on for the shares, and not for the counts.", "The d shell of Ba is wide enough to take in part of the neighbours' states, so its weight at the Fermi level can be too high.", "These states are calculated without spin–orbit coupling, which would split Ba 5p."], "caution": "The crystal's structure or ground state is in some doubt; see the notes after the results.", "values": {"filled_shells": {"Ba 5p": {"electrons_per_atom": 6.0, "centre_eV": -14.14, "lower_mark_eV": -14.6, "upper_mark_eV": -13.8}, "Pd 4d": {"electrons_per_atom": 9.7, "centre_eV": -2.71, "lower_mark_eV": -3.2, "upper_mark_eV": -2.2}, "As 4s": {"electrons_per_atom": 1.8, "centre_eV": -9.82, "lower_mark_eV": -10.8, "upper_mark_eV": -9.7}, "As 4p": {"electrons_per_atom": 4.9, "centre_eV": -1.89, "lower_mark_eV": -2.7, "upper_mark_eV": -1.3}}, "states_at_the_fermi_level_per_eV_per_atom": 0.39, "mean_states_per_eV_per_atom_in_ranges_from_the_fermi_level": {"−1.5 to 0 eV": 0.39, "−0.3 to 0 eV": 0.49, "0 to 0.3 eV": 0.34, "0 to 1.5 eV": 0.8}, "shares_at_the_fermi_level_percent": {"Ba 5d": 64, "As 4p": 10, "Pd 4d": 3, "As 4s": 1, "the rest": 23}, "states_at_the_fermi_level_per_eV_per_atom_of_its_element": {"Ba 5d": 0.41, "Pd 4d": 0.049, "As 4s": 0.013, "As 4p": 0.19}}, "structure": {"cell": {"a": 9.612, "b": 8.475, "c": 8.983, "beta": 98.77}, "sites": [["Ba", "4e", 0.07, 0.0026, 0.2097], ["Ba", "4e", 0.2896, 0.1304, 0.5939], ["Ba", "4e", 0.3707, 0.7029, 0.4818], ["Pd", "4e", 0.0518, 0.6658, 0.0159], ["As", "4e", 0.4181, 0.0531, 0.2698]], "relaxed_in": "r²SCAN+rVV10", "starting_structure": "a calculated one from the Alexandria database"}, "ground_state": {"method": "r²SCAN+rVV10", "program": "our DFT code", "energy_above_hull_meV_per_atom": 39, "magnetic_order": "ferromagnetic", "kind_of_order_is_decided_in_this_method": false}, "notes_on_the_results": {"notes": ["Within 1.5 eV of the Fermi level the density of states, per eV and atom and averaged over about 0.1 eV, is highest (1.19) at +1.40 eV. Within 1.5 eV of the Fermi level it is lowest (0.017) at −0.65 eV.", "The remaining notes are on the crystal's structure and ground state.", "The magnetic order is undecided, since a rougher run with opposed spins, which are slight within the atomic spheres, ended near or below parallel spins and wasn't followed up. DFT often gives a metal weak moments that the real one lacks, so this one's may not be real."]}, "run_times": {"this_property": ["Our DFT code, r²SCAN+rVV10 single point with density of states, 2 runs (20 atoms, 80 k-points, 448-point k-mesh for the density of states, spin-polarised): 23 to 43 min each on 16 vCPUs (Intel Xeon).", "Of these, the runs added for the analysis of the shells (methods run: r²SCAN+rVV10) used 11 vCPU-hours.", "Of these, the runs added for the analysis of the Fermi level (methods run: r²SCAN+rVV10) used 6.2 vCPU-hours.", "A calculation may also rest on runs that weren't added for it."]}}